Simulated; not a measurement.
{"formula": "Rh2Pd3Pt2", "space_group": "P-1", "property": "magnetic ground state among collinear orders", "method": {"name": "r²SCAN", "program": "dft", "known_error": "On metals with no moment on V to Ni or in an f shell in our tests, it told rightly whether a magnet has a net moment or is an antiferromagnet in 4 of 7, gave moments to 7 of 18 that have no magnetic order, and made weak magnets' moments several times too large. Its competing phases and elements may have used any of our builds. Put on one zero, their energies agreed within 0.13 meV per atom in nine of ten, but about one magnetic run in fifty ended in another state."}, "notes": ["The moments are spins alone, and a site's is that within a sphere whose radius is about 0.4 of its atom's shortest bond.", "A label such as Pd1 counts that element's sites, in the structure's order.", "The values with spin–orbit coupling rest on a further run, with no atom moved and the spins started along c. All the others leave it out.", "The magnetic orders were compared without spin–orbit coupling, which is strong on Rh, and can change which is lowest.", "r²SCAN can give a metal moments that are too large, or that the real one lacks, and can choose the wrong order."], "caution": "Some of these results are doubtful; see the notes after them.", "values": {"magnetic_order": "ferromagnetic", "kind_of_order_is_decided_in_this_method": true, "net_moment_μB_per_formula_unit": 4.51, "magnetisation_T": 0.51, "site_moments_μB": {"Rh": 1.18, "Pd1": 0.42, "Pd2": 0.44, "Pt": 0.5}, "spin_polarisation_at_fermi_level_percent": -12, "with_spin_orbit": {"sizes_of_spin_moments_μB": {"Rh": 1.04, "Pd": 0.36, "Pt": 0.4}, "net_spin_moment_μB_per_formula_unit": 3.83}, "without_it_on_the_same_k_points": {"sizes_of_spin_moments_μB": {"Rh": 1.16, "Pd": 0.42, "Pt": 0.48}, "net_spin_moment_μB_per_formula_unit": 4.39}, "list_of_orders": [{"order": "parallel spins", "energy_meV_per_magnetic_atom": 0}, {"order": "spins opposed in all of the Rh–Rh pairs at 2.74 Å (0.3 μB on Rh, no moment on Pd and 0.1 μB on Pt)", "energy_meV_per_magnetic_atom": 62}, {"order": "no moments", "energy_meV_per_magnetic_atom": 64}]}, "structure": {"cell": {"a": 4.77, "b": 4.771, "c": 4.784, "alpha": 99.76, "beta": 99.43, "gamma": 99.68}, "sites": [["Rh", "2i", 0.1399, 0.2837, 0.5656], ["Pd", "1a", 0, 0, 0], ["Pd", "2i", 0.2862, 0.5708, 0.1444], ["Pt", "2i", 0.4244, 0.8554, 0.7109]], "relaxed_in": "r²SCAN", "starting_structure": "a calculated one from the Alexandria database"}, "ground_state": {"method": "r²SCAN", "program": "dft", "energy_above_hull_meV_per_atom": 40}, "notes_on_the_results": {"notes": ["By their coarse meshes of k-points, the list's energies can be several meV off.", "The polarisation is averaged over about 0.1 eV, and is negative since it favours the minority spin.", "This is the lowest state found from 36 collinear starts. The list's distances and energies, per Rh, are from rougher runs with fewer k-points, on the structure relaxed from parallel spins. With the two compared states relaxed and with the full k-points, the best other state, which has no moments, lies 50 meV per Rh higher."]}}